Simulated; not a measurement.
{"formula": "FeTiO3", "space_group": "Pnma", "property": "surface energy and band edges", "of": {"face": "(1 1 0)", "termination": "O, with O at 0.32 Å, Fe at 0.42 Å and O at 0.81 Å beneath it as cut"}, "method": {"name": "r²SCAN+U (U = 2.5 eV on Fe and 1.4 eV on Ti) on a slab", "program": "dft"}, "notes": ["The cut isn't flat, but goes round some atoms.", "In the slab, the orbitals that have a U started from the crystal's own filling. The free atoms were slightly shaken. The outer ions' other fillings weren't searched, and one may lie lower.", "The slab is bare and stoichiometric. A learned potential (PET-OMat) chose its cut and starting positions, from which r²SCAN+U relaxed it, with its middle held.", "The remaining notes are on the crystal's structure and ground state.", "In our tests on oxides, the gap in r²SCAN with a U missed measured ones by 0.5 eV on average, and was about as often too wide as too narrow.", "r²SCAN+U can choose the wrong magnetic order, or give one to a crystal that really has none."], "caution": "Some of these results are doubtful; see the notes after them.", "structure": {"cell": {"a": 5.224, "b": 7.477, "c": 5.193}, "sites": [["Fe", "4c", 0.0374, 0.25, 0.5108], ["Ti", "4a", 0, 0, 0], ["O", "4c", 0.4395, 0.25, 0.6056], ["O", "8d", 0.1794, 0.5573, 0.6743]], "relaxed_in": "r²SCAN+U (U = 2.5 eV on Fe and 1.4 eV on Ti)", "starting_structure": "a calculated one from the Open Quantum Materials Database", "slab": {"atoms": 60, "thickness_A": 12.8, "surface_cell": {"a": 5.19, "b": 9.12, "gamma": 90.0}}}, "values": {"surface_energy_J_per_m2": null, "ionisation_energy_eV": null, "electron_affinity_eV": null}, "ground_state": {"method": "r²SCAN+U", "program": "dft", "energy_above_hull_meV_per_atom": 63, "magnetic_order": "antiferromagnetic"}, "notes_on_the_results": {"notes": ["Those differ slightly, which adds to the error of any difference between the runs, and can by itself fail a check.", "The slab, or the cell that it's set against, may not have kept the crystal's state of spins and orbitals. So its figures are unreliable, and none is given as a value.", "The cut breaks 12.7 Ti–O (1.95 to 1.97 Å) and 8.4 Fe–O (2.07 to 2.16 Å) bonds per nm², besides 8.4 Fe–O (2.56 to 2.71 Å) contacts, for the two new faces together.", "The remaining notes are on the crystal's structure and ground state.", "The crystal lies 63 meV per atom above another structure of this formula, one from the Materials Project in space group P-1."], "on_the_method": {"known_error": "None applies, since it gives no value."}}, "run_times": {"this_property": ["The learned potential PET-OMat, first guess at the structure, which DFT may not use (20 atoms): 14 s on 4 vCPUs (AMD EPYC).", "The learned potential PET-OMat, screening and relaxations of candidate slabs, 4 runs: from 1.7 min (at most 96 atoms, 1 face) to 6.1 min (at most 200 atoms, 3 faces) on 16 vCPUs, summing to 14 min.", "r²SCAN+U relaxation in a fixed cell, 10 runs (spin-polarised): from 87 s (20 atoms, 64 k-points, 9 steps) to 23 min (120 atoms, 8 k-points, cell with vacuum, 11 steps) on 16 vCPUs, summing to 1.7 h.", "r²SCAN+U single point, 3 runs (20 atoms, spin-polarised): from 50 s (60 k-points) to 57 s (64 k-points) on 4 vCPUs (Intel Xeon), summing to 2.7 min.", "r²SCAN+U single point, 10 runs (spin-polarised, cell with vacuum): from 19 s (40 atoms, 12 k-points) to 4.8 min (120 atoms, 8 k-points) on 16 vCPUs, summing to 20 min.", "r²SCAN+U single point with band energies, 3 runs (spin-polarised, cell with vacuum): from 3.8 min (60 atoms, 12 k-points, bands at 29 k-points) to 11 min (100 atoms, 12 k-points, bands at 22 k-points) on 16 vCPUs (Intel Xeon), summing to 24 min.", "r²SCAN+U single point with band energies (20 atoms, 32 k-points, bands at 1 k-point, spin-polarised): 34 s on 4 vCPUs (Intel Xeon).", "r²SCAN+U relaxation in a fixed cell, with its SCF unconverged (40 atoms, 12 k-points, spin-polarised, cell with vacuum): 14 min on 16 vCPUs (Intel Xeon).", "r²SCAN+U relaxation in a fixed cell (40 atoms, 12 k-points, spin-polarised, cell with vacuum, 7 steps): 33 min on 32 vCPUs (Intel Xeon).", "HSE06 single point with band energies (20 atoms, 32 k-points, bands at 3 k-points, spin-polarised): 63 s on 16 vCPUs (AMD EPYC).", "HSE06 single point (40 atoms, 6 k-points, spin-polarised, cell with vacuum): 35 min on 16 vCPUs (Intel Xeon).", "HSE06 single point, unfinished (60 atoms, 6 k-points, spin-polarised, cell with vacuum): 20 h on 16 vCPUs (Intel Xeon).", "Together these used 393 vCPU-hours.", "These runs were for 5 cuts of its faces together."]}}